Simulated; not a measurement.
{"formula": "C28H32NiP2S2", "space_group": "P-1", "property": "electric field gradients and quadrupole couplings", "method": {"name": "r²SCAN+rVV10", "program": "our DFT code", "known_error": "In our tests on 74 crystals, 83 quadrupole couplings of various elements lay typically 10% from the measured ones, and within 25% four times in five, though small ones can be far off."}, "notes": ["The gradients are for atoms at rest. Vzz is the tensor's principal value of largest size. A coupling is the size of eQVzz/h, for the isotope's tabulated quadrupole moment Q (Stone, IAEA, INDC(NDS)-0833, 2021). A site's number counts its element's sites in the structure's order.", "The gradient at Ni is less sure than the known error says. In our repeats of gradients over 0.3 × 10²¹ V/m² that passed our other checks, our DFT code's and VASP's sizes differed by over a quarter at 17 of 48 sites of Ni and 12 of 44 of Ir, against 4% of all others.", "Our tests had no ²H. Where water or a CH₃, NH₃ or NH₄ group turns, a measured coupling is an average, and can be far smaller.", "The remaining notes are on the crystal's structure and ground state.", "In a crystal of molecules, the gap in r²SCAN+rVV10 was typically 35 to 45% narrower than by G₀W₀ in our tests."], "values": {"sites": {"Ni": {"Vzz_1e21_V_per_m2": -7.45, "asymmetry": 0.38, "isotope": "61Ni", "quadrupole_coupling_size_MHz": 29.2, "highest_NQR_line_MHz": 14.9}, "C1": {"Vzz_1e21_V_per_m2": 0.81, "asymmetry": 0.07}, "C2": {"Vzz_1e21_V_per_m2": 2.22, "asymmetry": 0.26}, "C3": {"Vzz_1e21_V_per_m2": -2.5, "asymmetry": 0.7}, "C4": {"Vzz_1e21_V_per_m2": 2.44, "asymmetry": 0.48}, "C5": {"Vzz_1e21_V_per_m2": 3.02, "asymmetry": 0.11}, "C6": {"Vzz_1e21_V_per_m2": 2.96, "asymmetry": 0.19}, "C7": {"Vzz_1e21_V_per_m2": 1.01, "asymmetry": 0.4}, "C8": {"Vzz_1e21_V_per_m2": 2.36, "asymmetry": 0.23}, "C9": {"Vzz_1e21_V_per_m2": 2.96, "asymmetry": 0.08}, "C10": {"Vzz_1e21_V_per_m2": 3.22, "asymmetry": 0.03}, "C11": {"Vzz_1e21_V_per_m2": 2.59, "asymmetry": 0.12}, "C12": {"Vzz_1e21_V_per_m2": 3.05, "asymmetry": 0.17}, "C13": {"Vzz_1e21_V_per_m2": 3.0, "asymmetry": 0.2}, "C14": {"Vzz_1e21_V_per_m2": 2.97, "asymmetry": 0.14}, "P": {"Vzz_1e21_V_per_m2": -7.04, "asymmetry": 0.07}, "H1": {"Vzz_1e21_V_per_m2": 2.82, "asymmetry": 0.01, "isotope": "2H", "quadrupole_coupling_size_MHz": 0.195, "highest_NQR_line_MHz": 0.146}, "H2": {"Vzz_1e21_V_per_m2": 2.87, "asymmetry": 0.01, "isotope": "2H", "quadrupole_coupling_size_MHz": 0.198, "highest_NQR_line_MHz": 0.149}, "H3": {"Vzz_1e21_V_per_m2": 2.89, "asymmetry": 0.07, "isotope": "2H", "quadrupole_coupling_size_MHz": 0.2, "highest_NQR_line_MHz": 0.153}, "H4": {"Vzz_1e21_V_per_m2": 2.84, "asymmetry": 0.06, "isotope": "2H", "quadrupole_coupling_size_MHz": 0.196, "highest_NQR_line_MHz": 0.15}, "H5": {"Vzz_1e21_V_per_m2": 2.83, "asymmetry": 0.01, "isotope": "2H", "quadrupole_coupling_size_MHz": 0.195, "highest_NQR_line_MHz": 0.147}, "H6": {"Vzz_1e21_V_per_m2": 2.86, "asymmetry": 0.06, "isotope": "2H", "quadrupole_coupling_size_MHz": 0.198, "highest_NQR_line_MHz": 0.151}, "H7": {"Vzz_1e21_V_per_m2": 2.77, "asymmetry": 0.01, "isotope": "2H", "quadrupole_coupling_size_MHz": 0.191, "highest_NQR_line_MHz": 0.144}, "H8": {"Vzz_1e21_V_per_m2": 2.83, "asymmetry": 0.01, "isotope": "2H", "quadrupole_coupling_size_MHz": 0.195, "highest_NQR_line_MHz": 0.147}, "H9": {"Vzz_1e21_V_per_m2": 2.87, "asymmetry": 0.07, "isotope": "2H", "quadrupole_coupling_size_MHz": 0.198, "highest_NQR_line_MHz": 0.152}, "H10": {"Vzz_1e21_V_per_m2": 2.8, "asymmetry": 0.02, "isotope": "2H", "quadrupole_coupling_size_MHz": 0.194, "highest_NQR_line_MHz": 0.146}, "H11": {"Vzz_1e21_V_per_m2": 2.82, "asymmetry": 0.06, "isotope": "2H", "quadrupole_coupling_size_MHz": 0.195, "highest_NQR_line_MHz": 0.149}, "H12": {"Vzz_1e21_V_per_m2": 2.86, "asymmetry": 0.05, "isotope": "2H", "quadrupole_coupling_size_MHz": 0.198, "highest_NQR_line_MHz": 0.151}, "H13": {"Vzz_1e21_V_per_m2": 2.91, "asymmetry": 0.05, "isotope": "2H", "quadrupole_coupling_size_MHz": 0.201, "highest_NQR_line_MHz": 0.154}, "H14": {"Vzz_1e21_V_per_m2": 2.89, "asymmetry": 0.05, "isotope": "2H", "quadrupole_coupling_size_MHz": 0.199, "highest_NQR_line_MHz": 0.152}, "H15": {"Vzz_1e21_V_per_m2": 2.85, "asymmetry": 0.05, "isotope": "2H", "quadrupole_coupling_size_MHz": 0.197, "highest_NQR_line_MHz": 0.15}, "H16": {"Vzz_1e21_V_per_m2": 2.88, "asymmetry": 0.06, "isotope": "2H", "quadrupole_coupling_size_MHz": 0.199, "highest_NQR_line_MHz": 0.152}, "S": {"Vzz_1e21_V_per_m2": 18.2, "asymmetry": 0.75, "Vzz_axis": "at 12° to its shortest bond (to C)", "isotope": "33S", "quadrupole_coupling_size_MHz": 30.5, "highest_NQR_line_MHz": 16.6}}}, "structure": {"cell": {"a": 7.936, "b": 8.811, "c": 9.91, "alpha": 89.91, "beta": 110.73, "gamma": 101.73}, "sites": [["Ni", "1a", 0, 0, 0], ["C", "2i", 0.051, 0.0847, 0.6693], ["C", "2i", 0.0606, 0.689, 0.6652], ["C", "2i", 0.1048, 0.7693, 0.7996], ["C", "2i", 0.1787, 0.7789, 0.2314], ["C", "2i", 0.1927, 0.6271, 0.2061], ["C", "2i", 0.198, 0.6713, 0.6141], ["C", "2i", 0.2181, 0.3343, 0.882], ["C", "2i", 0.2914, 0.8266, 0.8839], ["C", "2i", 0.3376, 0.8889, 0.3112], ["C", "2i", 0.3626, 0.5854, 0.2638], ["C", "2i", 0.3827, 0.7332, 0.6962], ["C", "2i", 0.4279, 0.8095, 0.8312], ["C", "2i", 0.4808, 0.3057, 0.6537], ["C", "2i", 0.4933, 0.1533, 0.6311], ["P", "2i", 0.038, 0.1574, 0.8362], ["H", "2i", 0.0397, 0.176, 0.5942], ["H", "2i", 0.0606, 0.016, 0.3793], ["H", "2i", 0.0837, 0.3561, 0.3998], ["H", "2i", 0.0723, 0.5398, 0.1428], ["H", "2i", 0.1816, 0.0494, 0.6925], ["H", "2i", 0.1608, 0.6127, 0.508], ["H", "2i", 0.1883, 0.4104, 0.7932], ["H", "2i", 0.2292, 0.3959, 0.9809], ["H", "2i", 0.3279, 0.8851, 0.9899], ["H", "2i", 0.3493, 0.3028, 0.8971], ["H", "2i", 0.329, 1.0085, 0.327], ["H", "2i", 0.3712, 0.4669, 0.2441], ["H", "2i", 0.3492, 0.3398, 0.6089], ["H", "2i", 0.3722, 0.066, 0.5693], ["H", "2i", 0.4281, 0.1423, 0.1044], ["H", "2i", 0.4897, 0.7235, 0.6547], ["S", "2i", 0.0772, 0.2087, 0.1459]], "relaxed_in": "r²SCAN+rVV10", "starting_structure": "a measured one from the Crystallography Open Database"}, "ground_state": {"method": "r²SCAN+rVV10", "program": "our DFT code", "energy_above_hull_meV_per_atom": 132, "magnetic_order": "none"}, "notes_on_the_results": {"notes": ["By Löwdin's projections, S's p orbital along the axis of Vzz holds 1.10 electrons, and the two across it 1.69 each on average. These counts move charge from anions to cations, so they compare only between sites with like neighbours, and to about 0.03 electron. In our tests such counts followed large changes of a gradient, but not always those of about 10%."]}, "run_times": {"this_property": ["Our DFT code, r²SCAN+rVV10 single point with electric field gradients (65 atoms, 75 k-points): 22 s on 16 vCPUs (AMD EPYC).", "Our DFT code, r²SCAN+rVV10 single point (65 atoms, 75 k-points): 60 s on 16 vCPUs (Intel Xeon).", "Together these used 22 vCPU-minutes."]}}